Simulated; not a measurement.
{"formula": "MgV2O4", "space_group": "Cm", "property": "refractive index and optical absorption", "method": {"name": "r²SCAN+U by independent particles, moved to HSE06's gap, without excitons, local fields, phonons or spin–orbit coupling", "program": "dft", "known_error": "We have no test on magnets, and in our tests on 54 other crystals with direct gaps over 1.2 eV, it missed the refractive index measured below the gap by 3% on average."}, "notes": ["The onsets share the error of HSE06's gap. In our tests on seven magnetic oxides of Ti or V, HSE06's gap was 0.9 to 2.2 eV wider than the measured one.", "The remaining notes are on the crystal's structure and ground state.", "In our tests on oxides, the gap in r²SCAN with a U missed measured ones by 0.5 eV on average, and was about as often too wide as too narrow.", "r²SCAN+U can choose the wrong magnetic order, or give one to a crystal that really has none.", "With a U, an order of the d orbitals can distort a crystal far more than it really does."], "caution": "Some of these results are doubtful; see the notes after them.", "structure": {"cell": {"a": 10.288, "b": 5.924, "c": 5.953, "beta": 124.63}, "sites": [["Mg", "2a", 0, 0, 0], ["Mg", "2a", 0.3761, 0, 0.1272], ["V", "2a", 0.0006, 0, 0.4926], ["V", "2a", 0.6218, 0, 0.8655], ["V", "4b", 0.2474, 0.2461, 0.4946], ["O", "2a", 0.243, 0, 0.2673], ["O", "2a", 0.2435, 0, 0.7252], ["O", "2a", 0.7518, 0, 0.2578], ["O", "2a", 0.7535, 0, 0.73], ["O", "4b", 0.0106, 0.2313, 0.2664], ["O", "4b", 0.4907, 0.2645, 0.7328]], "relaxed_in": "r²SCAN+U (U = 1 eV on V)", "starting_structure": "a calculated one from the Alexandria database"}, "values": {"refractive_index_at_long_wavelengths": 2.07, "electronic_permittivity": 4.3, "refractive_index_at_589_nm": 2.16, "refractive_index_at_589_nm_by_polarisation": {"at 51° from c": 2.08, "at 16° from a": 2.16, "along b": 2.24}, "birefringence_at_long_wavelengths": 0.109, "birefringence_at_589_nm": 0.157, "abbe_number": 13, "onset_of_direct_absorption_at_1_per_μm_eV": 2.97, "onset_above_band_gap_eV": 0.25, "onset_of_direct_absorption_at_10_per_μm_eV": 3.14, "direct_absorption_at_589_nm_per_μm": 0, "efficiency_of_an_ideal_solar_cell_0.5_μm_thick_by_direct_absorption_percent": 4.7}, "ground_state": {"method": "r²SCAN+U", "program": "dft", "energy_above_hull_meV_per_atom": 38, "magnetic_order": "antiferromagnetic"}, "notes_on_the_results": {"notes": ["Every transition is moved up by 1.55 eV, which makes the least direct gap 2.92 eV, as in HSE06. The band gap in HSE06 is 2.72 eV, and without phonons nothing is absorbed between the two.", "The transition across r²SCAN+U's least direct gap is forbidden or nearly so: its Kane energy 2|p|²/m is under 0.01 eV. No transition at that point up to 3.0 eV higher has a mean Kane energy of 1 eV.", "Some polarisation reaches 1 per μm at 2.92 eV, and at 3.02 eV all of them do, a spread of 0.10 eV. The first polarisation lies along b and the last perpendicular to the ab plane, 90° apart.", "Up to 10 eV, the mean ε₂, smoothed, has peaks of 2.0 at 4.4 eV, 2.6 at 5.9 eV and 6.8 at 9.4 eV.", "Sunlight (AM1.5G) offers 3.8 mA/cm² above the band gap of 2.72 eV, of which a film 500 nm thick on a mirror, with no reflection at its front, absorbs 2.1 by direct transitions. With only the radiative loss of a perfect absorber with that gap, a film's efficiency would be 4.7%. That is as uncertain as the absorption near the edge.", "The shift exceeds the gap that it corrects, so the strength of the absorption near the edge is uncertain. Where that absorption is strong, the index is uncertain too, even at long wavelengths. In a magnet one shift for all transitions is crude, and those within an ion's own shell, which colour many such crystals, are missing.", "The remaining notes are on the crystal's structure and ground state.", "The crystal's structure is within 0.1 Å of space group R3m.", "The crystal's relaxation began in space group R3m with 14 atoms in the primitive cell, and didn't keep that symmetry.", "The crystal lies 38 meV per atom above another structure of this formula, one from the Materials Project in space group I4_1/a."]}, "run_times": {"this_property": ["HSE06 single point with band energies (28 atoms, 24 k-points, bands at 4 k-points, spin-polarised): 2.0 min on 16 vCPUs (AMD EPYC).", "r²SCAN+U single point with independent-particle optics, 2 runs (28 atoms, 200 k-points, spin-polarised): 3.3 min (1 k-point for the optics, 75 empty bands) and 24 min (111 empty bands) on 16 vCPUs (AMD EPYC).", "Together these used 7.9 vCPU-hours."]}}